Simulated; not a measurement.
{"formula": "AuAsSe", "space_group": "Cm", "property": "orbital make-up of the electronic states", "method": {"name": "r²SCAN+rVV10, with Löwdin's projections of the states", "program": "our DFT code", "known_error": "In our tests on 61 crystals, our DFT code and VASP agreed within 0.05 eV on a centre and 1 point on a share nine times in ten, but another choice of orbitals often changes a share by 10 to 60% of itself, and typically moves a centre by 0.1 eV, or by 0.3 for an early metal's d and 0.7 for a metal's p."}, "notes": ["Our DFT code projects the states on free atoms' orbitals, made orthogonal by Löwdin's method, and our own script averages over energy, so counts and shares are approximate.", "A shell's centre is the mean energy of the middle 80% of its filled states, over all its element's atoms, and its marks are the means around their 10% and 90% points. Its count includes its share of the bonds, so a formally empty shell has one too.", "Energies are from the Fermi level, and states are counted down to −12 eV, or −17 for As 4s, As 4p and Se 4p. A shell may have gaps between its marks, so its centre is a mean and needn't be a level. Weight in a distant band can pull a mark far out, and the centre too.", "Densities of states are of both spins, and are converged to about 5%, except beside narrow peaks and in dips. Those at the Fermi level are averaged over about 0.1 eV, so beside a steep edge they take in its tail.", "The rest of the states lies in shells that aren't named, such as most elements' outer s, or in no orbital, as between the atoms. Most metals' empty p shells aren't projected on, so their neighbours' counts and shares take in part of that weight.", "These states are calculated without spin–orbit coupling, which would split Au 5d and Se 4p.", "The remaining notes are on the crystal's structure and ground state.", "The crystal lies 43 meV per atom above another structure of this formula, one from our own calculations in space group Pbca."], "values": {"filled_shells": {"Au 5d": {"electrons_per_atom": 9.4, "centre_eV": -5.08, "lower_mark_eV": -6.5, "upper_mark_eV": -3.4}, "As 4s": {"electrons_per_atom": 1.8, "centre_eV": -10.94, "lower_mark_eV": -14.2, "upper_mark_eV": -4.0}, "As 4p": {"electrons_per_atom": 3.3, "centre_eV": -3.84, "lower_mark_eV": -7.7, "upper_mark_eV": -1.1}, "Se 4p": {"electrons_per_atom": 4.4, "centre_eV": -4.04, "lower_mark_eV": -7.3, "upper_mark_eV": -1.5}}, "states_at_the_fermi_level_per_eV_per_atom": 0.16, "mean_states_per_eV_per_atom_in_ranges_from_the_fermi_level": {"−1.5 to 0 eV": 0.26, "−0.3 to 0 eV": 0.12, "0 to 0.3 eV": 0.23, "0 to 1.5 eV": 0.39}, "shares_at_the_fermi_level_percent": {"As 4p": 48, "Se 4p": 26, "Au 5d": 13, "As 4s": 3, "the rest": 9}, "states_at_the_fermi_level_per_eV_per_atom_of_its_element": {"Au 5d": 0.065, "As 4s": 0.015, "As 4p": 0.23, "Se 4p": 0.13}}, "structure": {"cell": {"a": 7.822, "b": 3.781, "c": 4.56, "beta": 93.5}, "sites": [["Au", "2a", 0, 0, 0], ["As", "2a", 0.3851, 0, 0.2935], ["Se", "2a", 0.6109, 0, 0.6789]], "relaxed_in": "r²SCAN+rVV10", "starting_structure": "a calculated one from the Alexandria database"}, "ground_state": {"method": "r²SCAN+rVV10", "program": "our DFT code", "energy_above_hull_meV_per_atom": 43, "magnetic_order": "none"}, "notes_on_the_results": {"notes": ["Within 1.5 eV of the Fermi level the density of states, per eV and atom and averaged over about 0.1 eV, is highest (0.60) at +1.15 eV. Within 1.5 eV of the Fermi level it is lowest (0.11) at −0.25 eV."]}, "run_times": {"this_property": ["Our DFT code, r²SCAN+rVV10 single point with density of states (3 atoms, 800 k-points, 5,415-point k-mesh for the density of states): 24 s on 16 vCPUs (AMD EPYC)."]}}